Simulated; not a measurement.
{"formula": "CrTe3", "space_group": "P-1", "property": "band gap", "method": {"name": "HSE06, without phonons or spin–orbit coupling", "program": "dft", "known_error": "In our tests on 44 magnetic insulators of 3d metals, HSE06 missed the measured gap, mostly an edge of absorption, by 0.7 eV on average, and was usually too wide."}, "notes": ["Whether the gap is direct is judged in the zone of the magnetic cell, which is twice as large as the crystal's primitive cell and folds its bands.", "Spin–orbit coupling, which is left out, may narrow or close this gap.", "In our tests on 257 tellurides, it took 0.2 eV off the gap in the median, and up to 0.6.", "HSE06 can open a false gap in a magnetic chalcogenide, pnictide or intermetallic compound of V, Cr, Fe, Co or Ni that is really a metal, or make a real gap far too wide: in one of our tests three times the measured one.", "HSE06 with spin–orbit coupling isn't set up here for magnets.", "The remaining notes are on the crystal's structure and ground state.", "r²SCAN+rVV10 can give a metal moments that are too large, or that the real one lacks, and can choose the wrong order."], "caution": "The crystal's structure or ground state is in some doubt; see the notes after the results.", "structure": {"cell": {"a": 7.393, "b": 7.948, "c": 9.188, "alpha": 74.55, "beta": 70.49, "gamma": 68.41}, "sites": [["Cr", "2i", 0.1004, 0.208, 0.3437], ["Cr", "2i", 0.3952, 0.792, 0.6525], ["Te", "2i", 0.0417, 0.8148, 0.8935], ["Te", "2i", 0.2103, 0.5029, 0.7615], ["Te", "2i", 0.2282, 0.8336, 0.415], ["Te", "2i", 0.2712, 0.166, 0.5783], ["Te", "2i", 0.2987, 0.494, 0.2318], ["Te", "2i", 0.4619, 0.1707, 0.1168]], "relaxed_in": "r²SCAN+rVV10", "starting_structure": "a calculated one from the Open Quantum Materials Database"}, "values": {"band_gap_eV": 0.07, "gap_type": "indirect", "least_direct_gap_eV": 0.25, "band_gap_with_spin_orbit_eV": null}, "measured": ["Measured on CrTe3 (P21/c): band gap 0.9 eV (monolayer, film, approximate, MBE-grown)."], "ground_state": {"method": "r²SCAN+rVV10", "program": "dft", "energy_above_hull_meV_per_atom": 127, "band_gap_eV": 0.0, "band_gap_with_spin_orbit_eV": 0.0, "magnetic_order": "antiferromagnetic"}, "notes_on_the_results": {"notes": ["The remaining notes are on the crystal's structure and ground state.", "The crystal's relaxation began in space group P2_1/m with 8 atoms in the primitive cell, and didn't keep that symmetry.", "Another structure of this formula, one from the Materials Project in space group P2_1/c, lies 124 meV per atom below the crystal.", "A non-collinear magnetic order, of which none was calculated, is likely to be lower."]}, "run_times": {"this_property": ["HSE06 single point with band energies, 6 runs (32 atoms, 6 k-points, spin-polarised): from 3.8 min (bands at 14 k-points) to 5.9 min (bands at 15 k-points) on 32 vCPUs (Intel Xeon), summing to 29 min.", "PBEsol+U single point, 6 runs (32 atoms, 4 k-points, spin-polarised): 21 to 33 s each on 4 vCPUs (Intel Xeon), summing to 2.8 min.", "PBEsol+U search for the lowest filling of the orbitals (32 atoms, 4 k-points, spin-polarised, light settings): 46 s on 4 vCPUs (Intel Xeon).", "Together these used 16 vCPU-hours."]}}